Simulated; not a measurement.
{"formula": "Cu2HfTe3", "space_group": "C2/m", "property": "point defect", "of": {"defect": "F on Te's site", "site": ["Te", "4i", 0.4152, 0, 0.6389]}, "method": {"name": "r²SCAN supercell at one k-point, searched from several starting structures in PBEsol, corrected for its size, and set against HSE06's band edges", "program": "VASP 6.6.1, with our DFT code for the band edges and the permittivity, and pydefect 0.10.1 for the correction", "known_error": "Twenty donors' levels were 0.15 eV from measured ones on average, but the seven deeper than 0.1 eV were 0.4 off and the worst 1.4; formation energies were 0.5 eV off for Schottky and Frenkel pairs, nearly all in halides, and a like calculation of neutral oxygen vacancies was 0.8 eV off."}, "notes": ["Charges from +1 to −1 were calculated, in a supercell of 48 atoms whose images lie 11.0 Å apart. There, at one mean-value k-point, away from Γ, VASP relaxed 13 defect structures with PBEsol, and then, with r²SCAN, the best at each charge that the defect held. A relaxation stops, often at its first step in the second functional, once it is predicted to gain under 4 meV more in the first or 8 meV in the second, and that gain is counted. One that runs out of steps may have up to 50 meV left. The size correction (after Kumagai and Oba) uses a static permittivity of 11 to 22 by axis, from our DFT code's perturbation theory with r²SCAN. That functional gives this crystal a direct gap of only 0.42 eV, so the permittivity is a rough one, from a coarse k-mesh that avoids the points of high symmetry. Of three sites it is on the one that is lowest at a charge of +1, by 0.35 and 1.14 eV in PBEsol. Its other charges were started only there, and on another site its levels may differ.", "F₂ is taken as no richer than at 1000 K and 1 bar, and all else is at 0 K.", "Only the nearest neighbours are listed, so longer bonds may be left out.", "The remaining notes are on the crystal's structure and ground state.", "The ground state's two gaps alone don't show whether spin–orbit coupling has inverted the bands.", "r²SCAN puts Cu's and Ag's filled d levels too high, so such a compound's gap is typically 0.6 to 1.1 eV too narrow, and can close."], "caution": "Some of these results are doubtful; see the notes after them.", "values": {"host_band_gap_eV": 0.55, "stable_charges": [1, 0], "transition_levels": [{"charges": "+1/0", "above_valence_band_eV": 0.49, "below_conduction_band_eV": 0.06, "kind": "shallow donor"}], "formation_energy_with_fermi_level_at_valence_band_top_eV": {"+1": 1.42, "0": 1.9}, "formation_energy_with_fermi_level_in_mid_gap_eV": 1.69, "growth_for_these_energies": {"favours_the_defect": "most", "chemical_potentials_from_elements_at_0_K_eV": {"F": -4.52, "Te": -0.36}, "in_equilibrium_with": ["elemental Cu", "solid HfTe₂ from the Materials Project", "solid HfF₄ from the Materials Project"]}}, "structure": {"cell": {"a": 20.421, "b": 4.079, "c": 7.314, "beta": 98.89}, "sites": [["Cu", "4i", 0.0487, 0, 0.1492], ["Cu", "4i", 0.2859, 0, 0.5752], ["Hf", "4i", 0.3535, 0, 0.9469], ["Te", "4i", 0.0807, 0, 0.8226], ["Te", "4i", 0.2496, 0, 0.2176], ["Te", "4i", 0.4152, 0, 0.6389]], "relaxed_in": "r²SCAN", "starting_structure": "a measured one from the Crystallography Open Database"}, "ground_state": {"method": "r²SCAN", "program": "our DFT code", "energy_above_hull_meV_per_atom": 0, "magnetic_order": "none"}, "notes_on_the_results": {"notes": ["Aligned by the mean electrostatic potential, HSE06's valence-band top lies 0.30 eV below r²SCAN's, and its conduction-band bottom 0.03 eV above r²SCAN's, whose gap is 0.22 eV with the supercell's settings. These values leave out spin–orbit coupling, which narrows the ground state's gap by 0.10 eV. Unless it is said below, a deep level stays put while those edges move, so its depth changes by that edge's shift.", "The level (+1/0) is shallow: no deeper state of its electron was found by a search that began in PBEsol, and a hydrogen-like model with a calculated band mass of 0.93 free-electron masses binds it by roughly 0.057 eV.", "At a charge of +1, it has 1 Hf at 1.89 Å, where Te had 3 Cu at 2.60 Å and 1 Hf at 2.74 Å (of which 3 Cu are now 2.95 to 3.08 Å away), and lies 0.8 Å off the site.", "At a charge of −1 the extra electrons spread widely from each of the search's usual starting structures that settled in PBEsol, whose conduction band lies too low. A DX centre isn't ruled out.", "With the Fermi level at the valence-band top, the formation energy is 3.28 eV at a charge of −1. By these runs that charge is never stable, and in a larger cell the defect may not keep it."]}, "run_times": {"this_property": ["Our DFT code, r²SCAN single point (12 atoms, 36 k-points): 8 s on 4 vCPUs (AMD EPYC 9R45).", "Our DFT code, HSE06 single point with band energies, 3 runs (12 atoms, 64 k-points): from 3.5 min (bands at 3 k-points) to 6.2 min (bands at 10 k-points) on 16 vCPUs (AMD EPYC), summing to 15 min.", "Our DFT code, HSE06 single point (12 atoms, 64 k-points): 3.0 min on 16 vCPUs (AMD EPYC).", "Our DFT code, r²SCAN single point with band energies (12 atoms, 80 k-points, bands at 4 k-points): 13 s on 4 vCPUs (Intel Xeon 6975P-C).", "Our DFT code, r²SCAN DFPT permittivity and Born charges with their ground state (12 atoms, 36 k-points): 3.2 min on 16 vCPUs (AMD EPYC).", "Our DFT code, r²SCAN DFPT Γ-point phonons with their ground state (12 atoms, 36 k-points): 29 min on 16 vCPUs (Intel Xeon).", "pydefect, finite-size charge corrections, 12 runs: 2 to 3 s each on 4 vCPUs (AMD EPYC), summing to 27 s.", "Its runs, timed or not, include those on the perfect crystal, and any on an element, but not those behind its hull of competing phases."]}}